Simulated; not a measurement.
{"reaction": "Rh(iPr-amd)(chd) + NH3 → Rh(NH2)(chd) + HiPr-amd", "what": "Exchange of iPr-amd in (1,3-cyclohexadiene)(N,N'-diisopropylacetamidinato)rhodium with NH3, in the gas", "ligands": {"iPr-amd": "N,N'-diisopropylacetamidinato", "chd": "1,3-cyclohexadiene", "NH2": "amido"}, "about": "Each species is calculated as one uncharged molecule in vacuum, in its lowest form found, whatever its form in a real solid, liquid or vapour. Molecules are chosen to fill series, and some have never been made.", "series": ["Exchange of X in Rh(chd)X with NH3, in the gas"], "method": {"program": "The DFT code, in Gaussian basis sets, with all electrons and scalar relativity (X2C).", "structures": "Shapes, conformers and spins were searched with the learned potential OrbMol-v2. The lowest few of each spin were then relaxed in PBE0-D3(BJ), which also gave the harmonic vibrations. That used x2c-TZVPPall on C and H, and the energies' basis on other atoms.", "energies": "Single points on those structures, each with a search for lower electronic states, in x2c-TZVPPall (quadruple zeta from K on) with added diffuse functions, and with no counterpoise correction. Open shells are unrestricted, and so is a singlet where that lowers it. Each species has the spin that is lowest in ωB97M-V, which is the main method. ωB97M(2) is a double hybrid. Its second-order term can fail badly for a partly filled d shell, above all in the first row.", "CCSD(T)": "On restricted Hartree–Fock orbitals, in x2c-TZVPPall, plus MP2's change on going to x2c-QZVPPall with added diffuse functions. Hf to Hg instead have cc-pwCVTZ-PP and cc-pwCVQZ-PP, with core potentials. The valence is correlated, with any shells just under it, and the rest is frozen. It isn't extrapolated to a complete basis.", "thermal_terms": "An ideal gas at 1 bar, of rigid rotors with PBE0-D3(BJ)'s unscaled harmonic vibrations. The entropy of modes under about 100 cm⁻¹ is damped by Grimme's formula. Only one conformer counts, so entropies and free energies of floppy molecules are rough. All the methods share these terms, and the spin–orbit shift.", "charges_and_bond_orders": "Intrinsic charges and spin populations come from the DFT code's own form of intrinsic atomic orbitals, and bond orders are Wiberg–Mayer indices in similar orbitals.", "spin_orbit_coupling": "Its shift is that of self-consistent two-component PBE0, in a triple-zeta basis with spin–orbit core potentials on heavy atoms. A light degenerate radical has its first-order lowering instead, and a free F, Cl or Br atom has its hydride's shift plus that lowering (an atom's from the DFT code's built-in PBE atom)."}, "check_against_measurements": "This reaction counts as unchecked, as the check had too few cases like it. On 30 measured exchange enthalpies (nearly all the mean, per ligand, of replacing all of a centre's halides, methyls or hydrides with HF or water), ωB97M-V is off by a mean of 5 kJ/mol (11%), and passes the marks that were set beforehand.", "check_of_the_search": "Of 139 random reactions that were searched again, with 2.5 times the effort and other random starts, 0 of 263 species and 2 of 32 saddles came out over 4 kJ/mol lower. The largest fall in a barrier was 41 kJ/mol (13%). The reaction enthalpies moved by a mean of 0.1 kJ/mol (0.04%). That leaves out 1 whose repeat hadn't ended.", "products_less_reactants": {"enthalpy_at_298_K_kJ_per_mol": {"ωB97M-V": 115.7, "PBE0-D3(BJ)": 105.9, "r²SCAN-D4": 103.3, "ωB97M(2)": 123.0, "CCSD(T)": 120.0}, "agreement": "The 5 values agree on its sign. They span 20 kJ/mol, or 17% of ωB97M-V's.", "its_parts_kJ_per_mol": {"ωB97M-V electronic energy": 115.5, "spin–orbit shift": 0.0, "PBE0-D3(BJ) zero-point energy": 4.6, "heating to 298 K": -4.3}, "PBE0-D3(BJ)_entropy_at_298_K_J_per_mol_K": 54, "ωB97M-V_Gibbs_energy_at_1_bar_kJ_per_mol": {"298 K": 100, "500 K": 87, "700 K": 73}, "D3(BJ)_dispersion's_part_of_PBE0's_value_kJ_per_mol": 22.3}, "barrier": {"path": "One step, in the reactant's spin, in which one molecule of the co-reactant binds to the centre, and passes a hydrogen to the leaving ligand's donor atom. No other mechanism was searched, and one may be faster. Any complex of the two reactants isn't calculated here. Where a Lewis acid meets a base such as NH3 or H2O, the barrier from their complex can be higher by 100 kJ/mol or more.", "search": "It's the lowest found in 40 tries with the learned potential OrbMol-v2, refined in PBE0-D3(BJ). It was followed downhill to both sides in PBE0-D3(BJ) too.", "check_against_measurements": "This kind of step is unchecked, as the check had no such case. A check on 9 measured activation energies (of β-hydride elimination from alkyls of B, Al and Ga, and of the decay of SiH4, Si2H6 and GeH4) missed its marks, as only 5 gave a saddle in PBE0. With ωB97M-V added for such saddles, 9 of the same cases give one, and ωB97M-V is off by a mean of 10 kJ/mol (6.3%), and most on Si2H6, whose saddle lies under its products. Its changes between like molecules are 83% off, and too few are clear for a verdict.", "notes": ["In enthalpy the saddle lies below the separate products, so parting those takes more than this barrier."], "from_the_separate_reactants_to_the_saddle_without_tunnelling": {"enthalpy_at_298_K_kJ_per_mol": {"ωB97M-V": 12.2, "PBE0-D3(BJ)": 1.7, "r²SCAN-D4": -2.3, "ωB97M(2)": 14.4}, "agreement": "The 4 values leave its sign open, as at least one is within 4 kJ/mol of zero. They span 17 kJ/mol, or 137% of ωB97M-V's.", "its_parts_kJ_per_mol": {"ωB97M-V electronic energy": 18.4, "spin–orbit shift": 0.0, "PBE0-D3(BJ) zero-point energy": 0.2, "heating to 298 K": -6.4}, "PBE0-D3(BJ)_entropy_at_298_K_J_per_mol_K": -167, "ωB97M-V_Gibbs_energy_at_1_bar_kJ_per_mol": {"298 K": 62, "500 K": 95, "700 K": 127}, "D3(BJ)_dispersion's_part_of_PBE0's_value_kJ_per_mol": -14.5}, "saddle_in_PBE0-D3(BJ)": {"imaginary_wavenumber_cm⁻¹": 1177, "breaking": [{"bond": "N–H", "length_Å": 1.297, "order": 0.44}, {"bond": "Rh–N", "length_Å": 3.07, "order": 0.0}], "forming": [{"bond": "N–H", "length_Å": 1.276, "order": 0.44}, {"bond": "Rh–N", "length_Å": 2.065, "order": 0.47}], "moving_hydrogen's_intrinsic_charge_e": 0.28, "centre's_intrinsic_charge_e": 0.57, "atoms_Å": "Rh 0.000 0.000 0.000; C 1.105 3.302 -3.541; C 2.179 2.895 -2.545; C 2.441 4.024 -1.553; N 1.744 1.698 -1.870; C 2.556 0.807 -1.323; C 4.048 0.905 -1.525; N 2.025 -0.179 -0.625; C 2.820 -1.339 -0.264; C 3.299 -1.285 1.181; C 2.018 -2.607 -0.516; H 0.930 2.511 -4.272; H 0.163 3.496 -3.022; H 1.393 4.210 -4.075; H 3.100 2.717 -3.117; H 3.209 3.745 -0.828; H 1.526 4.242 -0.996; H 2.765 4.935 -2.062; H 4.350 0.357 -2.421; H 4.597 0.498 -0.679; H 4.353 1.940 -1.658; H 3.704 -1.393 -0.908; H 3.946 -2.135 1.407; H 2.449 -1.316 1.865; H 3.856 -0.367 1.379; H 2.599 -3.494 -0.250; H 1.731 -2.682 -1.566; H 1.102 -2.596 0.080; C -0.234 2.069 1.997; C -1.622 2.029 1.344; C -1.890 0.688 0.709; C -1.505 -0.511 1.326; C -0.244 -0.488 2.013; C 0.451 0.731 1.931; H 0.401 2.801 1.491; H -0.300 2.394 3.042; H -1.703 2.806 0.582; H -2.404 2.244 2.082; H -2.740 0.642 0.035; H -2.032 -1.445 1.172; H 0.191 -1.395 2.411; H 1.493 0.728 2.235; N -0.364 0.290 -2.012; H 0.602 1.156 -2.043; H -1.290 0.591 -2.279; H -0.104 -0.492 -2.599"}}, "rates": {"method": "Transition-state theory for this one path, with no tunnelling or recrossing, for a free precursor molecule in 100 Pa of the co-reactant. It's capped where the step or its reverse would outrun the collisions of hard spheres 5 Å across. Where the two bind by over about 90 kJ/mol, most of the precursor can be held as their complex, and reacts more slowly than this. It's the forward rate alone, in the high-pressure limit, so a small molecule at a reactor's pressure can be far slower, and a surface far faster. The rates aren't checked against measurements, and an error of 10 kJ/mol changes one 8-fold at 300 °C. The methods share their entropies, whose error can be tenfold too, and isn't in the spread.", "200 °C": {"log10_of_the_rate_per_s": {"ωB97M-V": -3.1, "PBE0-D3(BJ)": -2.0, "r²SCAN-D4": -1.8, "ωB97M(2)": -3.9}, "spread_across_methods_in_powers_of_ten": 2.2, "in_ωB97M-V": {"set_by": "the products' parting", "ΔH_kJ_per_mol": 115, "log10_of_the_prefactor_of_exp(−ΔH/RT)_per_s": 9.6}}, "300 °C": {"log10_of_the_rate_per_s": {"ωB97M-V": -0.9, "PBE0-D3(BJ)": 0.0, "r²SCAN-D4": 0.3, "ωB97M(2)": -1.5}, "spread_across_methods_in_powers_of_ten": 1.8, "in_ωB97M-V": {"set_by": "the products' parting", "ΔH_kJ_per_mol": 115, "log10_of_the_prefactor_of_exp(−ΔH/RT)_per_s": 9.6}}, "400 °C": {"log10_of_the_rate_per_s": {"ωB97M-V": 0.6, "PBE0-D3(BJ)": 1.4, "r²SCAN-D4": 1.7, "ωB97M(2)": 0.2}, "spread_across_methods_in_powers_of_ten": 1.5, "in_ωB97M-V": {"set_by": "the saddle", "ΔH_kJ_per_mol": 14, "log10_of_the_prefactor_of_exp(−ΔH/RT)_per_s": 1.7}}}, "species": [{"species": "Rh(iPr-amd)(chd)", "name": "(1,3-cyclohexadiene)(N,N'-diisopropylacetamidinato)rhodium", "formula": "C14H25N2Rh", "spin": "singlet", "spins_tried": ["singlet", "triplet"], "starts_relaxed": {"by the learned potential": 58, "by DFT, until clearly higher": 5}, "in_PBE0-D3(BJ)": {"bonds_to_the_centre": [{"ligand": "iPr-amd", "count": 1, "binds": "by 2 of its 2 possible donor atoms", "distances_Å": {"Rh–N": [2.083, 2.085]}, "sum_of_those_bonds'_orders": 0.84, "ligand's_intrinsic_charge_e": -0.36}, {"ligand": "chd", "count": 1, "binds": "by 4 of its 4 possible donor atoms", "distances_Å": {"Rh–C": [2.075, 2.076, 2.129, 2.134]}, "sum_of_those_bonds'_orders": 1.88, "ligand's_intrinsic_charge_e": -0.18}], "angles_degrees": {"N–Rh–N": [63], "N–Rh–chd": [148, 149]}, "centre's_charge_e": {"intrinsic": 0.54, "Bader": 0.58}, "dipole_moment_D": 1.49, "highest_filled_level_eV": -5.31, "orbital_gap_eV": 4.56, "zero_point_energy_kJ_per_mol": 969.1, "entropy_at_298_K_J_per_mol_K": 598, "strongest_harmonic_infrared_bands_[cm⁻¹,km/mol]": [[1550, 178], [1568, 284], [3015, 99], [3029, 96], [3130, 163]], "atoms_Å": "Rh 0.000 0.000 0.000; C -0.082 1.447 -3.347; C 1.039 1.920 -2.430; C 0.748 3.304 -1.873; N 1.243 1.001 -1.341; C 2.101 -0.007 -1.332; C 3.121 -0.297 -2.390; N 1.927 -0.750 -0.249; C 2.562 -2.025 -0.034; C 2.918 -2.172 1.437; C 1.672 -3.171 -0.500; H 0.152 0.473 -3.780; H -1.007 1.343 -2.773; H -0.256 2.156 -4.159; H 1.957 1.992 -3.027; H 1.570 3.645 -1.243; H -0.154 3.278 -1.260; H 0.598 4.028 -2.678; H 2.825 -1.175 -2.967; H 4.088 -0.512 -1.936; H 3.240 0.537 -3.077; H 3.496 -2.067 -0.610; H 3.406 -3.129 1.631; H 2.014 -2.116 2.046; H 3.583 -1.368 1.753; H 2.150 -4.139 -0.330; H 1.440 -3.080 -1.563; H 0.728 -3.150 0.049; C -0.979 0.367 2.728; C -1.478 1.595 1.954; C -1.621 1.300 0.484; C -2.075 0.062 0.005; C -1.611 -1.086 0.729; C -0.765 -0.811 1.815; H -0.036 0.593 3.231; H -1.687 0.089 3.518; H -0.783 2.429 2.076; H -2.440 1.940 2.350; H -1.793 2.163 -0.151; H -2.604 -0.048 -0.934; H -1.780 -2.088 0.353; H -0.243 -1.655 2.254"}}, {"species": "NH3", "name": "ammonia", "formula": "H3N", "smiles": "N", "spin": "singlet"}, {"species": "Rh(NH2)(chd)", "name": "amido(1,3-cyclohexadiene)rhodium", "formula": "C6H10NRh", "spin": "singlet", "spins_tried": ["singlet", "triplet"], "starts_relaxed": {"by the learned potential": 54, "by DFT, until clearly higher": 2}, "in_PBE0-D3(BJ)": {"bonds_to_the_centre": [{"ligand": "NH2", "count": 1, "distances_Å": {"Rh–N": 1.904}, "bond_order": 0.82, "relaxed_force_constant_N_per_m": 325, "ligand's_intrinsic_charge_e": -0.39}, {"ligand": "chd", "count": 1, "binds": "by 4 of its 4 possible donor atoms", "distances_Å": {"Rh–C": [2.062, 2.075, 2.093, 2.106]}, "sum_of_those_bonds'_orders": 2.09, "ligand's_intrinsic_charge_e": -0.15}], "angles_degrees": {"N–Rh–chd": [159]}, "centre's_charge_e": {"intrinsic": 0.54, "Bader": 0.53}, "dipole_moment_D": 0.9, "highest_filled_level_eV": -5.89, "orbital_gap_eV": 4.78, "zero_point_energy_kJ_per_mol": 394.9, "entropy_at_298_K_J_per_mol_K": 377, "strongest_harmonic_infrared_bands_[cm⁻¹,km/mol]": [[404, 53], [578, 22], [610, 72], [673, 36], [3032, 71]], "atoms_Å": "Rh 0.000 0.000 0.000; N -1.752 -0.716 0.210; H -2.108 -0.878 1.144; H -2.470 -0.947 -0.461; C 0.528 1.003 -2.657; C 1.202 -0.374 -2.592; C 1.549 -0.736 -1.169; C 2.073 0.242 -0.279; C 1.427 1.496 -0.327; C 0.362 1.582 -1.273; H 1.111 1.701 -3.269; H -0.453 0.925 -3.129; H 0.539 -1.141 -2.996; H 2.112 -0.399 -3.204; H 1.862 -1.763 -1.006; H 2.764 -0.001 0.518; H 1.613 2.254 0.423; H -0.292 2.445 -1.195"}}, {"species": "HiPr-amd", "name": "N,N'-diisopropylacetamidine", "formula": "C8H18N2", "smiles": "CC(=NC(C)C)NC(C)C", "spin": "singlet"}], "run_times": ["search over shapes, conformers and spins, with the learned potential OrbMol-v2, 4 runs (4 to 42 atoms): 11 to 517 s each on 4 vCPUs (AMD EPYC).", "PBE0-D3(BJ) relaxations and vibrations, in the DFT code, 2 runs (28 to 42 atoms): 95 to 1,621 s each on 16 vCPUs (AMD EPYC).", "single points in four functionals, with PBE0's charges and bond orders, in the DFT code, 3 runs (28 to 46 atoms): 60 to 835 s each on 16 vCPUs (AMD EPYC).", "PBE0-D3(BJ) relaxations and vibrations, in the DFT code (4 atoms): 7 s on 4 vCPUs (AMD EPYC).", "single points in four functionals, with PBE0's charges and bond orders, in the DFT code (4 atoms): 15 s on 4 vCPUs (AMD EPYC).", "PBE0-D3(BJ) relaxations and vibrations, in the DFT code (18 atoms): 288 s on 8 vCPUs (AMD EPYC).", "single points in four functionals, with PBE0's charges and bond orders, in the DFT code (18 atoms): 317 s on 8 vCPUs (AMD EPYC).", "PBE0 single points without and with spin–orbit coupling, in the DFT code, 2 runs (42 to 46 atoms): 48 to 53 s each on 16 vCPUs (AMD EPYC).", "CCSD(T) in a triple-zeta basis, and MP2 in a quadruple-zeta one, in the DFT code, 2 runs (28 to 42 atoms): 29 to 294 s each on one H200.", "PBE0 single points without and with spin–orbit coupling, in the DFT code (4 atoms): 3 s on 4 vCPUs (AMD EPYC).", "CCSD(T) in a triple-zeta basis, and MP2 in a quadruple-zeta one, in the DFT code (4 atoms): 3 s on 4 vCPUs (AMD EPYC).", "PBE0 single points without and with spin–orbit coupling, in the DFT code, 2 runs (18 to 28 atoms): 14 to 16 s each on 8 vCPUs (AMD EPYC).", "CCSD(T) in a triple-zeta basis, and MP2 in a quadruple-zeta one, in the DFT code (18 atoms): 437 s on 16 vCPUs (AMD EPYC).", "search for the saddle point, with the learned potential OrbMol-v2 (46 atoms): 2,154 s on 4 vCPUs (AMD EPYC).", "PBE0-D3(BJ) saddle search and vibrations, in the DFT code (46 atoms): 1,514 s on 16 vCPUs (AMD EPYC)."]}